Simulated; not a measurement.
{"formula": "La4Ni", "space_group": "I4/m", "property": "relaxed structure and formation energy", "method": {"name": "r²SCAN", "program": "dft", "known_error": "On alloys and other crystals with few anions or none in our tests, it missed measured formation enthalpies by 0.05 eV per atom and volumes by 1.5% on average. Its competing phases and elements may have used any of our builds. Put on one zero, their energies agreed within 0.13 meV per atom in nine of ten, but about one magnetic run in fifty ended in another state."}, "notes": ["A learned potential took the relaxation's first steps, and DFT finished it. No distortion of lower symmetry was looked for, except any that an order of spins or orbitals brings, so the crystal may be unstable against one.", "The hull is built from a list of measured and predicted phases of these elements, in the same method. Most of those were relaxed by a learned potential and then loosely by DFT, which in a few left the potential's cell as it was.", "In our tests the cohesive energies of 22 transition metals missed by 0.4 eV per atom on average, and a compound carries its elements' errors in proportion.", "The states at the Fermi level are averaged over about 0.1 eV.", "The formation energy is relative to double hcp La and ferromagnetic fcc Ni."], "caution": "Some of these results are doubtful; see the notes after them.", "structure": {"cell": {"a": 9.289, "c": 3.693}, "sites": [["La", "8h", 0.2496, 0.4302, 0], ["Ni", "2a", 0, 0, 0]], "relaxed_in": "r²SCAN", "before_relaxation": {"source": "a calculated one from the Alexandria database", "space_group": "I4/m", "cell": {"a": 9.257, "c": 3.672}, "sites": [["La", "8h", 0.2467, 0.4302, 0], ["Ni", "2a", 0, 0, 0]]}}, "values": {"formation_energy_eV_per_atom": -0.082, "energy_above_hull_meV_per_atom": 51, "cohesive_energy_eV_per_atom": 4.16, "band_gap_eV": 0.0, "states_at_fermi_level_per_eV_per_atom": 0.98, "unenhanced_sommerfeld_coefficient_mJ_per_K2_per_mol_of_atoms": 2.31, "density_g_per_cm3": 6.4, "volume_Å3_per_atom": 31.87, "magnetic_order": "antiferromagnetic", "kind_of_order_is_decided_in_this_method": true, "net_moment_μB_per_formula_unit": 0.0, "dimensions_of_bonding": 3, "is_polar": false, "nearest_neighbours_Å": {"La–Ni": 3.04}, "neighbours": {"La": "2 Ni at 3.04 Å (75° apart) and 10 La at 3.42 to 3.87 Å [distorted anticuboctahedron]", "Ni": "8 La at 3.04 Å [cube]"}, "shortest_distances_of_other_pairs_Å": {"Ni–Ni": 3.69}, "energy_above_that_mixture_meV_per_atom": 51}, "notes_on_the_results": {"notes": ["Another structure of this formula, one from the Materials Project in space group Fd-3m, lies 228 meV per atom above the crystal.", "DFT often gives a metal weak moments that the real one lacks, so this one's may not be real."]}, "run_times": {"relaxation_and_ground_state": ["The learned potential PET-OMat, first guess at the structure, which DFT may not use (5 atoms): 6 s on 4 vCPUs (Intel Xeon).", "r²SCAN single point, 9 runs: from 6 s (5 atoms, 192 k-points, light settings) to 94 s (5 atoms, 192 k-points, spin-polarised, light settings) on 4 vCPUs, summing to 4.2 min.", "r²SCAN single point, 2 runs (spin-polarised): 8 s (10 atoms, 96 k-points, light settings) and 29 s (5 atoms, 648 k-points) on 16 vCPUs.", "r²SCAN relaxation, 2 runs (5 atoms, 320 k-points, spin-polarised): 13 s (5 steps) and 30 s (7 steps) on 16 vCPUs.", "r²SCAN single point with band energies (5 atoms, 648 k-points, bands at 370 k-points, spin-polarised): 38 s on 16 vCPUs (Intel Xeon).", "Together these used 49 vCPU-minutes."]}}